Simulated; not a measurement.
{"formula": "Li4UF8", "space_group": "Pnma", "property": "band gap", "method": {"name": "HSE06, without phonons or spin–orbit coupling", "program": "dft", "known_error": "We have no test on such magnets, and in our tests on four magnetic dioxides of actinides HSE06 missed the measured gap by 0.3 eV on average."}, "notes": ["The least direct gap is taken within one spin.", "Spin–orbit coupling, which is left out, splits a partly filled f shell, and may change this gap markedly.", "Coordinates of k are in the reciprocal axes of the conventional cell.", "The remaining notes are on the crystal's structure and ground state.", "The ground state's moments on uranium are the spins alone, without the orbital moments that spin–orbit coupling brings. The real moments on uranium, and their order, may be quite different, or they may vanish.", "r²SCAN+U can choose the wrong magnetic order, or give one to a crystal that really has none."], "caution": "The crystal's structure or ground state is in some doubt; see the notes after the results.", "structure": {"cell": {"a": 9.717, "b": 10.038, "c": 5.777}, "sites": [["Li", "8d", 0.1019, 0.0787, 0.1283], ["Li", "8d", 0.1275, 0.0527, 0.6226], ["U", "4c", 0.3638, 0.25, 0.8698], ["F", "4c", 0.1883, 0.25, 0.6268], ["F", "4c", 0.2001, 0.25, 0.1308], ["F", "8d", 0.0174, 0.6093, 0.1329], ["F", "8d", 0.0175, 0.6134, 0.6141], ["F", "8d", 0.2406, 0.5305, 0.3774]], "relaxed_in": "r²SCAN+U (U = 1 eV on uranium)", "starting_structure": "a calculated one from the Materials Project"}, "values": {"band_gap_eV": 3.52, "gap_type": "indirect, but nearly direct", "valence_top_at": "Γ", "conduction_bottom_at": "zone-boundary point k = (0, 0, 0.5)", "least_direct_gap_eV": 3.55, "least_direct_gap_at": "Γ", "band_gap_with_spin_orbit_eV": null, "sizes_of_the_largest_moments_within_atomic_spheres_μB": {"U": 1.67}}, "ground_state": {"method": "r²SCAN+U", "program": "dft", "energy_above_hull_meV_per_atom": 13, "band_gap_eV": 1.95, "band_gap_with_spin_orbit_eV": 1.78, "magnetic_order": "ferromagnetic", "kind_of_order_is_decided_in_this_method": false}, "notes_on_the_results": {"notes": ["Both edges belong to the majority spin.", "HSE06 with spin–orbit coupling isn't set up here for magnets. The change that the coupling makes in r²SCAN+U would leave a gap of 3.34 eV, but what it does to this partly filled shell there needn't hold in HSE06.", "The remaining notes are on the crystal's structure and ground state.", "The magnetic order is undecided, since the lowest states are too close to rank with confidence.", "The ground state's band edges weren't searched for again with spin–orbit coupling, so its gap with that may be too wide."]}, "run_times": {"this_property": ["HSE06 single point with band energies, 2 runs (52 atoms, 18 k-points, bands at 7 k-points, spin-polarised): 12 to 16 min each on 32 vCPUs (AMD EPYC).", "PBEsol+U single point, 2 runs (52 atoms, 8 k-points, spin-polarised): 31 to 78 s each on 4 vCPUs (AMD EPYC).", "PBEsol+U search for the lowest filling of the orbitals (52 atoms, 8 k-points, spin-polarised, light settings): 5.3 min on 4 vCPUs (AMD EPYC).", "Together these used 15 vCPU-hours."]}}